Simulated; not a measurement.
{"material": "amorphous SiO₂/largely crystalline HfO₂ with an oxide layer of 50% Tb and 50% W", "family": "dipole layers between amorphous silica and largely crystalline hafnia", "design": {"dopant": "W", "codopant": "Tb", "share": 50}, "added_cations_1e14_per_cm2": {"Tb": 3.63, "W": 3.63}, "method": "Learned potentials made this structure. NEP89 quenched the two films, and PET-MAD relaxed them, and then, with every mass set to 25 u, melted the middle of the stack at 5000 K, held it at 3200 K for 4.5 ps, cooled it to 1400 K in 9 ps and then to 100 K, and relaxed it. r²SCAN in our DFT code at 500 eV (PAW, Γ point, dipole correction) then relaxed it for up to 12 steps, towards 0.12 eV/Å. Atoms tagged 0 stayed where the potentials put them, and those tagged 2 moved as one body. The undoped stacks' and crystalline oxides' values were calculated beforehand in our DFT code, with the same PAW files. A threshold shift is the vacuum step of a blank, which is the same stack with a layer of HfO₂, less this stack's. The learned potential is poor for open 4f shells, so it melted Y in place of Tb, and only the DFT relaxation tells the two apart. There Tb is trivalent, with its 4f electrons held in the core, so their levels are left out of the gap.", "check_against_measurements": "This method missed its check: for six elements, differences between mean shifts were 0.32 V off, where 0.25 was allowed and predicting no change gives 0.44. That supports a large change's direction, and not its size. The other quantities are unchecked. No measured shift was compared for Tb. No measured shift was compared for W.", "limits": "There is no silicon channel, gate metal or fixed charge, and the layer was put at the interface by hand. The potentials have no explicit long-range electrostatics. PET-MAD's energies favour large dipoles more than r²SCAN's do, so it probably exaggerates differences between layers. The slab's free faces can set its gap. The melt's height is fixed by an assumed volume for each oxide, which the added thickness mostly repeats.", "note": "This is one small glass. Its step scatters from glass to glass by 0.6 to 1.2 V, depending on the layer, so only the mean of many is a prediction. A state's shares are as our DFT code divides it among the atoms, and another division would give other shares.", "caution": "Some of these results are doubtful; see the notes after them.", "zero_of_the_shifts": "The blank only adds HfO₂ to HfO₂, which should shift nothing, yet its vacuum step lies 0.26 ± 0.05 V from that of the stack with no layer, for an unknown cause. So the zero of these shifts is unsure by about that much, and those from the blank were mostly more negative than the measured ones. This layer's mean shift is negative from the blank and positive from the stack with no layer, so the calculation doesn't show which way it moves a threshold.", "threshold_shift_of_all_cells_V": {"mean": -0.208, "standard_error": 0.063, "cells": 125, "mean_from_the_stack_with_no_layer": 0.048}, "r2SCAN": {"vacuum_step_hafnia_less_silica_eV": -1.563, "slab_gap_eV": 3.024, "highest_filled_state_shares": {"O": 0.95, "Si": 0.0, "Hf": 0.05, "W": 0.0, "Tb": 0.0}, "lowest_empty_state_shares": {"O": 0.38, "Si": 0.01, "Hf": 0.02, "W": 0.58, "Tb": 0.01}, "threshold_shift_V": 0.018, "largest_force_left_eV_per_angstrom": 0.09, "dopants": {"Tb": {"effective_coordination_number": 5.58, "oxygen_bond_angstrom": 2.274, "share_of_its_oxygens_on_Si": 0.24, "share_of_its_oxygens_on_Hf": 0.52}, "W": {"effective_coordination_number": 4.53, "oxygen_bond_angstrom": 1.851, "share_of_its_oxygens_on_Si": 0.1, "share_of_its_oxygens_on_Hf": 0.5}}, "Si_O_Si_bridges": 45, "oxygens_on_one_Si": 6, "O_O_bonds": 0}, "structure_from_the_learned_potentials": {"cell_angstrom": [10.5, 10.5, 30.0], "elements": "O Si Si Si O O O Si O O O O O O O Si O O Si Si O O Si O O Si O O Si O Si O Si O Si O O O Si O O O O O Si Si O O O Si O O O O Si O O Si O O O O O Si O Si O Si Si Si O O O O O Hf O Hf O O Hf Hf Hf Hf Hf O O O Hf O O O O Hf O Hf O O O O O O O O O O O O O Hf O Hf Hf O Hf Hf O O O O Hf Hf O O O Hf O O Hf O Hf Hf Hf O O O Hf O O O O Hf O O W O Tb Tb O O O O O W O O O O W O O Tb O O O O O W O Tb", "tags": "11101010011010101100010010001110100001111110111101101010100001010011101011112111111121212122222122121222122212212221111121112221112222112212212111111111111111111111111111", "positions_angstrom": [[1.114, 8.356, 10.225], [6.454, 9.464, 10.418], [2.212, 8.716, 11.354], [6.634, 8.382, 7.44], [4.586, 0.067, 13.015], [3.826, 2.789, 8.755], [0.675, 9.767, 15.216], [9.465, 2.589, 8.207], [0.504, 2.255, 7.744], [7.702, 7.353, 12.965], [4.849, 6.02, 10.294], [0.215, 10.23, 7.701], [7.816, 9.471, 11.294], [9.564, 5.928, 6.02], [5.625, 0.342, 10.564], [0.152, 10.073, 6.066], [0.446, 3.301, 11.391], [7.083, 5.257, 11.51], [8.408, 1.641, 5.771], [4.251, 2.934, 7.215], [5.741, 6.997, 7.441], [3.211, 9.824, 10.802], [5.97, 5.375, 7.362], [7.142, 5.053, 6.299], [5.186, 6.511, 12.865], [5.689, 0.572, 6.033], [8.088, 7.968, 6.896], [10.138, 7.206, 8.33], [10.408, 1.825, 10.807], [1.695, 2.96, 16.623], [6.001, 4.886, 10.341], [8.391, 1.663, 7.405], [3.841, 3.065, 10.35], [6.766, 9.087, 8.882], [2.854, 0.858, 6.078], [1.548, 0.157, 5.406], [4.211, 0.313, 5.363], [1.042, 1.009, 9.94], [0.061, 7.166, 9.881], [10.372, 4.694, 14.87], [5.345, 3.489, 10.75], [9.634, 8.954, 13.159], [2.78, 4.228, 10.74], [4.683, 4.481, 6.916], [8.645, 8.317, 12.068], [1.041, 5.666, 14.279], [2.458, 5.263, 14.964], [9.248, 2.275, 9.76], [3.076, 2.492, 6.153], [6.749, 6.073, 12.908], [0.694, 5.695, 10.15], [6.43, 4.784, 8.798], [9.34, 7.393, 10.923], [9.149, 4.119, 7.811], [4.604, 7.087, 11.467], [2.651, 0.53, 7.689], [1.183, 5.316, 12.698], [9.586, 7.378, 6.797], [9.504, 0.503, 5.372], [8.792, 3.213, 5.372], [6.974, 1.133, 5.182], [3.507, 1.786, 11.242], [6.045, 9.573, 6.527], [4.257, 0.377, 11.483], [5.433, 1.809, 7.069], [8.686, 4.574, 6.317], [9.831, 1.195, 12.127], [0.553, 8.801, 13.91], [1.324, 4.676, 11.225], [1.196, 0.878, 8.322], [1.66, 9.174, 12.8], [10.424, 8.464, 5.9], [8.373, 2.886, 17.449], [3.164, 4.905, 18.551], [1.405, 2.58, 21.156], [8.402, 6.672, 19.444], [10.202, 1.244, 23.003], [3.293, 3.843, 20.591], [6.92, 5.556, 19.081], [6.574, 2.806, 19.21], [5.185, 1.361, 19.406], [10.178, 4.095, 20.719], [10.411, 9.135, 20.733], [6.495, 9.162, 20.71], [6.702, 5.022, 24.391], [8.516, 5.362, 21.036], [4.954, 8.974, 24.756], [9.955, 1.732, 15.561], [4.954, 7.606, 23.285], [3.254, 2.147, 19.195], [3.198, 3.772, 22.806], [6.702, 6.49, 22.997], [10.206, 3.772, 22.809], [10.202, 5.021, 24.394], [3.2, 1.243, 23.0], [7.987, 1.565, 16.012], [4.949, 3.725, 24.756], [1.455, 8.971, 24.757], [5.893, 2.01, 15.747], [10.201, 6.491, 23.001], [5.004, 7.824, 21.206], [1.454, 3.724, 24.768], [1.451, 0.914, 24.818], [8.452, 0.918, 24.817], [1.021, 0.555, 17.578], [8.448, 6.169, 24.815], [6.709, 3.77, 22.808], [4.953, 0.916, 24.81], [2.83, 7.818, 18.986], [4.953, 2.356, 23.285], [6.71, 9.02, 22.802], [1.348, 1.357, 19.455], [1.452, 7.606, 23.283], [1.451, 6.168, 24.815], [8.453, 7.608, 23.283], [1.453, 6.441, 19.121], [4.896, 2.469, 21.17], [5.504, 8.348, 11.085], [1.537, 5.067, 20.61], [8.466, 8.143, 21.034], [10.202, 10.268, 24.389], [3.245, 8.731, 20.645], [1.756, 10.184, 20.486], [4.824, 5.011, 20.811], [3.204, 6.492, 23.001], [6.704, 10.271, 24.387], [10.204, 9.02, 22.801], [8.556, 2.74, 21.036], [8.434, 1.717, 19.22], [9.955, 5.405, 18.939], [1.451, 2.359, 23.292], [8.454, 2.36, 23.29], [3.201, 10.267, 24.387], [8.457, 3.726, 24.767], [5.84, 0.169, 17.772], [10.381, 2.812, 19.069], [3.201, 5.02, 24.392], [6.706, 1.242, 22.998], [7.273, 10.238, 15.458], [4.954, 6.168, 24.818], [8.456, 8.974, 24.759], [6.637, 4.275, 20.624], [3.201, 9.019, 22.8], [1.396, 7.723, 21.173], [3.212, 5.333, 16.714], [5.621, 8.538, 16.186], [10.262, 4.072, 17.075], [9.941, 2.792, 13.573], [9.907, 0.355, 19.891], [7.781, 2.852, 14.405], [7.074, 0.484, 20.179], [8.399, 8.088, 16.888], [4.781, 4.408, 16.042], [5.939, 3.624, 14.786], [0.717, 7.255, 14.44], [6.945, 8.366, 18.909], [3.128, 0.641, 15.851], [1.481, 1.954, 14.082], [6.936, 9.208, 17.129], [8.489, 0.19, 17.62], [4.938, 3.298, 13.473], [10.203, 9.331, 17.185], [10.373, 7.999, 19.015], [3.041, 7.347, 11.626], [4.66, 10.138, 20.286], [3.823, 6.893, 16.71], [6.883, 5.199, 14.262], [1.512, 1.379, 15.763], [1.313, 5.828, 17.169], [5.032, 10.475, 15.045]]}, "structure_after_r2SCAN": {"cell_angstrom": [10.5, 10.5, 30.0], "elements": "O Si Si Si O O O Si O O O O O O O Si O O Si Si O O Si O O Si O O Si O Si O Si O Si O O O Si O O O O O Si Si O O O Si O O O O Si O O Si O O O O O Si O Si O Si Si Si O O O O O Hf O Hf O O Hf Hf Hf Hf Hf O O O Hf O O O O Hf O Hf O O O O O O O O O O O O O Hf O Hf Hf O Hf Hf O O O O Hf Hf O O O Hf O O Hf O Hf Hf Hf O O O Hf O O O O Hf O O W O Tb Tb O O O O O W O O O O W O O Tb O O O O O W O Tb", "tags": "11101010011010101100010010001110100001111110111101101010100001010011101011112111111121212122222122121222122212212221111121112221112222112212212111111111111111111111111111", "positions_angstrom": [[1.077, 8.293, 10.262], [6.464, 9.379, 10.432], [2.221, 8.645, 11.341], [6.634, 8.382, 7.44], [4.578, -0.088, 12.991], [3.826, 2.789, 8.755], [0.69, 9.68, 15.172], [9.465, 2.589, 8.207], [0.504, 2.255, 7.744], [7.72, 7.211, 12.999], [4.821, 5.904, 10.319], [0.215, 10.23, 7.701], [7.813, 9.341, 11.331], [9.564, 5.928, 6.02], [5.646, 0.258, 10.594], [0.152, 10.073, 6.066], [0.451, 3.255, 11.384], [7.073, 5.165, 11.518], [8.408, 1.641, 5.771], [4.251, 2.934, 7.215], [5.741, 6.997, 7.441], [3.21, 9.75, 10.766], [5.97, 5.375, 7.362], [7.142, 5.053, 6.299], [5.185, 6.434, 12.877], [5.689, 0.572, 6.033], [8.088, 7.968, 6.896], [10.138, 7.206, 8.33], [10.409, 1.784, 10.792], [1.861, 2.777, 16.549], [6.002, 4.804, 10.339], [8.391, 1.663, 7.405], [3.858, 2.992, 10.356], [6.766, 9.087, 8.882], [2.854, 0.858, 6.078], [1.548, 0.157, 5.406], [4.211, 0.313, 5.363], [1.056, 0.99, 9.935], [0.054, 7.092, 9.877], [10.45, 4.592, 14.861], [5.376, 3.39, 10.726], [9.681, 8.786, 13.128], [2.802, 4.147, 10.781], [4.683, 4.481, 6.916], [8.644, 8.167, 12.071], [1.111, 5.571, 14.278], [2.539, 5.132, 14.913], [9.253, 2.261, 9.757], [3.076, 2.492, 6.153], [6.736, 5.952, 12.927], [0.728, 5.632, 10.119], [6.43, 4.784, 8.798], [9.312, 7.246, 10.909], [9.149, 4.119, 7.811], [4.606, 6.995, 11.469], [2.651, 0.53, 7.689], [1.196, 5.28, 12.679], [9.586, 7.378, 6.797], [9.504, 0.503, 5.372], [8.792, 3.213, 5.372], [6.974, 1.133, 5.182], [3.527, 1.703, 11.233], [6.045, 9.573, 6.527], [4.26, 0.286, 11.473], [5.433, 1.809, 7.069], [8.686, 4.574, 6.317], [9.845, 1.122, 12.099], [0.594, 8.684, 13.888], [1.341, 4.622, 11.214], [1.196, 0.878, 8.322], [1.703, 9.091, 12.802], [10.424, 8.464, 5.9], [8.425, 2.591, 17.426], [3.22, 4.57, 18.518], [1.489, 2.264, 21.103], [8.489, 6.348, 19.417], [10.295, 0.931, 22.945], [3.38, 3.534, 20.532], [7.011, 5.236, 19.032], [6.654, 2.487, 19.161], [5.266, 1.043, 19.336], [10.267, 3.782, 20.67], [10.504, 8.82, 20.682], [6.59, 8.84, 20.639], [6.795, 4.71, 24.334], [8.599, 5.048, 21.002], [5.046, 8.662, 24.698], [10.073, 1.669, 15.578], [5.046, 7.294, 23.228], [3.34, 1.824, 19.148], [3.29, 3.459, 22.748], [6.794, 6.178, 22.939], [10.298, 3.459, 22.751], [10.294, 4.708, 24.337], [3.292, 0.93, 22.943], [8.09, 1.318, 15.953], [5.042, 3.413, 24.699], [1.547, 8.658, 24.7], [6.014, 1.734, 15.659], [10.294, 6.178, 22.944], [5.098, 7.515, 21.143], [1.547, 3.412, 24.711], [1.544, 0.601, 24.76], [8.544, 0.605, 24.759], [1.118, 0.364, 17.511], [8.541, 5.856, 24.758], [6.802, 3.457, 22.751], [5.046, 0.603, 24.752], [2.889, 7.527, 18.923], [5.045, 2.044, 23.227], [6.802, 8.707, 22.745], [1.435, 1.053, 19.417], [1.544, 7.293, 23.225], [1.543, 5.855, 24.758], [8.545, 7.295, 23.226], [1.53, 6.136, 19.102], [4.992, 2.156, 21.11], [5.513, 8.236, 11.049], [1.62, 4.754, 20.588], [8.552, 7.824, 20.993], [10.295, 9.955, 24.331], [3.343, 8.423, 20.584], [1.841, 9.863, 20.418], [4.909, 4.696, 20.76], [3.296, 6.179, 22.943], [6.797, 9.959, 24.33], [10.297, 8.708, 22.744], [8.648, 2.418, 20.986], [8.516, 1.405, 19.17], [10.05, 5.096, 18.912], [1.544, 2.046, 23.234], [8.547, 2.048, 23.232], [3.294, 9.955, 24.33], [8.55, 3.413, 24.709], [5.938, -0.131, 17.684], [10.463, 2.504, 19.022], [3.294, 4.708, 24.335], [6.798, 0.93, 22.94], [7.396, 9.989, 15.384], [5.046, 5.855, 24.761], [8.548, 8.662, 24.701], [6.714, 3.948, 20.574], [3.294, 8.707, 22.743], [1.489, 7.408, 21.118], [3.271, 5.025, 16.685], [5.765, 8.231, 16.09], [10.347, 3.764, 17.014], [10.028, 2.699, 13.564], [10.002, 0.017, 19.799], [7.889, 2.708, 14.408], [7.158, 0.165, 20.122], [8.538, 7.843, 16.759], [4.8, 4.054, 15.992], [6.021, 3.382, 14.739], [0.802, 7.165, 14.482], [7.087, 8.073, 18.828], [3.211, 0.406, 15.791], [1.575, 1.766, 14.023], [7.07, 8.916, 17.034], [8.6, -0.087, 17.544], [5.069, 3.03, 13.398], [10.35, 9.073, 17.179], [10.448, 7.681, 18.977], [3.046, 7.276, 11.603], [4.752, 9.814, 20.204], [3.983, 6.541, 16.742], [6.858, 5.028, 14.25], [1.62, 1.186, 15.7], [1.405, 5.564, 17.143], [5.13, 10.216, 15.003]]}, "notes_on_the_results": {"known_limit": "Where our DFT code holds a lanthanide's 4f shell in the core, it uses pslibrary's PAW files with an added f projector. That projector was set by agreement with VASP, so a repeat in VASP isn't wholly independent. "}, "run_times": ["melt and quench of 2 cells with the learned potential PET-MAD, 64 runs (170 atoms): 2,822 to 5,839 s each on 4 vCPUs (AMD EPYC, Intel Xeon).", "r²SCAN relaxation in our DFT code, 128 runs (170 atoms): 163 to 1,241 s each on 16 vCPUs (AMD EPYC, Intel Xeon).", "HSE06 single point in our DFT code, 3 runs (170 atoms): 606 to 1,069 s each on 16 vCPUs (AMD EPYC, Intel Xeon)."]}